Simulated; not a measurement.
{"material": "amorphous SiO₂/largely crystalline HfO₂ with an oxide layer of 75% Li and 25% W", "family": "dipole layers between amorphous silica and largely crystalline hafnia", "design": {"dopant": "Li", "codopant": "W", "share": 25}, "added_cations_1e14_per_cm2": {"Li": 5.44, "W": 1.81}, "method": "Learned potentials made this structure. NEP89 quenched the two films, and PET-MAD relaxed them, and then, with every mass set to 25 u, melted the middle of the stack at 5000 K, held it at 3200 K for 4.5 ps, cooled it to 1400 K in 9 ps and then to 100 K, and relaxed it. r²SCAN at 500 eV (PAW, Γ point, dipole correction) then relaxed it for up to 12 steps, towards 0.12 eV/Å. Atoms tagged 0 stayed where the potentials put them, and those tagged 2 moved as one body. The undoped stacks' and crystalline oxides' values were calculated beforehand in the DFT code, with the same PAW files. A threshold shift is the vacuum step of a blank, which is the same stack with a layer of HfO₂, less this stack's.", "check_against_measurements": "This method missed its check: for six elements, differences between mean shifts were 0.32 V off, where 0.25 was allowed and predicting no change gives 0.44. That supports a large change's direction, and not its size. The other quantities are unchecked. No measured shift was compared for Li. No measured shift was compared for W.", "limits": "There is no silicon channel, gate metal or fixed charge, and the layer was put at the interface by hand. The potentials have no explicit long-range electrostatics. PET-MAD's energies favour large dipoles more than r²SCAN's do, so it probably exaggerates differences between layers. The slab's free faces can set its gap. The melt's height is fixed by an assumed volume for each oxide, which the added thickness mostly repeats.", "note": "This is one small glass. Its step scatters from glass to glass by 0.6 to 1.2 V, depending on the layer, so only the mean of many is a prediction. A state's shares are as the DFT code divides it among the atoms, and another division would give other shares.", "zero_of_the_shifts": "The blank only adds HfO₂ to HfO₂, which should shift nothing, yet its vacuum step lies 0.26 ± 0.05 V from that of the stack with no layer, for an unknown cause. So the zero of these shifts is unsure by about that much, and those from the blank were mostly more negative than the measured ones.", "threshold_shift_of_all_cells_V": {"mean": -0.741, "standard_error": 0.079, "cells": 127, "mean_from_the_stack_with_no_layer": -0.474}, "r2SCAN": {"vacuum_step_hafnia_less_silica_eV": -1.186, "slab_gap_eV": 3.16, "highest_filled_state_shares": {"O": 0.93, "Si": 0.04, "Hf": 0.01, "Li": 0.02, "W": 0.0}, "lowest_empty_state_shares": {"O": 0.4, "Si": 0.02, "Hf": 0.01, "Li": 0.01, "W": 0.56}, "threshold_shift_V": 0.041, "largest_force_left_eV_per_angstrom": 0.12, "dopants": {"Li": {"effective_coordination_number": 2.83, "oxygen_bond_angstrom": 1.949, "share_of_its_oxygens_on_Si": 0.47, "share_of_its_oxygens_on_Hf": 0.53}, "W": {"effective_coordination_number": 4.46, "oxygen_bond_angstrom": 1.827, "share_of_its_oxygens_on_Si": 0.44, "share_of_its_oxygens_on_Hf": 0.22}}, "Si_O_Si_bridges": 42, "oxygens_on_one_Si": 12, "O_O_bonds": 0}, "structure_from_the_learned_potentials": {"cell_angstrom": [10.5, 10.5, 28.0], "elements": "O O O O O O O O O Si O O Si Si O Si Si Si O O O O O O O Si O O O O O Si O O O O O O O O O O Si Si Si O Si O O O Si O O O Si Si O O Si Si Si O Si O Si Si O O Si O Si Si O Hf O O Hf Hf Hf O O Hf Hf O O O O Hf O O O O Hf Hf Hf Hf Hf O O O O Hf Hf O O O Hf O Hf O O O Hf Hf O O Hf O O Hf O Hf O O O Hf Hf O O O O O O Hf O O O O O O O O O O Li O W W Li Li O O O Li O O O O Li Li O", "tags": "01101110110101000101001000100111001000011100110111111101000100000100111121112212122111121122111111222112222212221121222222121221111122122212111111111111111111111", "positions_angstrom": [[2.528, 2.356, 7.757], [3.855, 9.104, 9.131], [9.508, 10.429, 10.839], [9.384, 2.866, 5.484], [1.379, 5.262, 14.005], [0.21, 6.02, 11.814], [9.392, 9.526, 13.396], [5.701, 1.542, 8.142], [3.68, 3.019, 9.811], [2.415, 8.47, 9.645], [9.777, 0.232, 5.754], [2.64, 7.699, 11.022], [1.121, 2.605, 8.531], [8.794, 0.056, 12.285], [4.651, 5.591, 5.214], [5.046, 5.304, 8.369], [5.757, 1.38, 6.53], [10.112, 9.434, 9.696], [10.267, 6.33, 7.57], [8.856, 1.545, 12.957], [6.161, 8.542, 7.872], [0.676, 4.146, 8.374], [7.579, 10.126, 15.31], [8.3, 8.687, 6.202], [2.06, 7.514, 8.355], [2.782, 2.344, 6.138], [5.283, 1.948, 13.502], [6.246, 7.569, 5.429], [6.214, 5.723, 7.337], [9.797, 7.907, 10.155], [1.232, 9.605, 9.672], [9.479, 6.511, 10.891], [2.756, 3.814, 5.451], [6.211, 10.37, 6.055], [5.58, 1.726, 10.794], [10.495, 1.789, 7.69], [9.468, 9.701, 8.208], [2.093, 6.323, 6.045], [4.251, 1.66, 5.916], [6.099, 8.643, 10.419], [1.254, 2.265, 10.105], [5.992, 7.898, 12.873], [6.706, 8.83, 6.375], [8.045, 3.649, 6.071], [2.546, 2.808, 10.935], [8.335, 4.728, 13.285], [3.29, 5.213, 6.033], [4.692, 10.141, 12.2], [2.261, 4.314, 11.592], [4.813, 6.614, 9.322], [2.481, 5.847, 15.083], [5.743, 4.034, 9.132], [5.639, 5.137, 12.987], [8.119, 6.74, 11.753], [1.117, 7.121, 7.084], [4.728, 1.306, 12.18], [1.428, 1.684, 5.49], [7.371, 4.934, 5.242], [9.78, 4.975, 8.336], [0.942, 4.76, 12.542], [6.162, 5.963, 5.732], [6.855, 2.518, 6.094], [9.676, 9.382, 6.638], [8.59, 4.231, 7.511], [10.389, 1.69, 6.058], [5.222, 8.242, 9.142], [3.717, 4.89, 7.563], [0.492, 8.458, 6.392], [9.163, 9.766, 15.007], [9.203, 5.355, 9.786], [5.197, 2.511, 9.423], [5.996, 9.218, 11.915], [3.598, 9.042, 22.786], [3.707, 4.228, 17.311], [1.843, 3.135, 17.075], [1.77, 5.75, 16.702], [1.849, 2.641, 22.355], [1.85, 7.89, 22.353], [0.04, 4.121, 17.329], [7.101, 6.601, 22.722], [3.623, 2.786, 18.869], [3.598, 5.226, 21.255], [5.349, 7.889, 22.354], [2.004, 0.439, 17.075], [0.11, 2.75, 18.867], [5.443, 5.537, 17.211], [7.151, 5.475, 19.126], [0.103, 10.477, 21.254], [8.872, 5.563, 17.065], [7.597, 2.867, 14.979], [0.097, 3.792, 22.779], [5.348, 9.357, 20.966], [1.885, 1.71, 18.672], [5.328, 1.662, 18.654], [5.396, 6.944, 18.578], [0.275, 9.662, 17.282], [7.085, 4.18, 17.502], [7.317, 7.973, 18.411], [0.1, 6.602, 22.722], [3.6, 1.352, 22.728], [1.85, 4.106, 20.964], [6.93, 9.669, 17.245], [3.612, 9.504, 17.526], [8.851, 9.36, 20.962], [1.851, 1.379, 20.774], [8.852, 6.631, 20.767], [8.849, 2.639, 22.348], [0.1, 9.044, 22.779], [8.841, 1.591, 18.716], [7.096, 3.79, 22.775], [5.346, 1.378, 20.768], [7.1, 1.35, 22.718], [8.906, 6.777, 18.688], [1.847, 6.913, 18.527], [5.349, 6.628, 20.77], [8.821, 10.466, 17.58], [5.347, 2.64, 22.349], [8.848, 4.109, 20.96], [8.855, 1.381, 20.766], [0.099, 5.225, 21.253], [1.852, 6.628, 20.77], [7.099, 10.474, 21.253], [0.27, 0.247, 19.096], [3.599, 3.793, 22.781], [1.938, 8.423, 17.119], [7.098, 5.226, 21.253], [3.599, 10.475, 21.259], [0.2, 5.452, 18.999], [5.398, 3.065, 17.061], [5.262, 0.371, 17.054], [3.473, 5.506, 18.945], [3.617, 0.235, 19.132], [1.852, 9.354, 20.962], [8.85, 7.892, 22.35], [6.91, 0.224, 19.091], [3.599, 6.601, 22.725], [0.1, 1.351, 22.725], [5.347, 4.107, 20.959], [3.604, 8.008, 18.933], [7.1, 9.042, 22.778], [7.05, 2.769, 18.975], [3.575, 4.631, 15.3], [5.267, 8.373, 17.084], [10.482, 7.998, 18.601], [4.84, 3.702, 14.099], [2.965, 7.253, 14.594], [6.936, 6.28, 13.166], [8.998, 3.175, 13.921], [3.268, 5.987, 10.858], [8.995, 6.745, 15.578], [0.036, 3.457, 12.625], [9.537, 8.463, 15.94], [8.792, 3.036, 17.284], [6.494, 1.271, 14.732], [10.34, 0.288, 15.505], [7.238, 10.194, 12.155], [7.304, 6.549, 14.845], [3.136, 1.754, 11.994], [2.903, 8.029, 12.925], [1.109, 1.7, 15.629], [10.218, 3.437, 15.242]]}, "structure_after_r2SCAN": {"cell_angstrom": [10.5, 10.5, 28.0], "elements": "O O O O O O O O O Si O O Si Si O Si Si Si O O O O O O O Si O O O O O Si O O O O O O O O O O Si Si Si O Si O O O Si O O O Si Si O O Si Si Si O Si O Si Si O O Si O Si Si O Hf O O Hf Hf Hf O O Hf Hf O O O O Hf O O O O Hf Hf Hf Hf Hf O O O O Hf Hf O O O Hf O Hf O O O Hf Hf O O Hf O O Hf O Hf O O O Hf Hf O O O O O O Hf O O O O O O O O O O Li O W W Li Li O O O Li O O O O Li Li O", "tags": "01101110110101000101001000100111001000011100110111111101000100000100111121112212122111121122111111222112222212221121222222121221111122122212111111111111111111111", "positions_angstrom": [[2.528, 2.356, 7.757], [3.88, 9.125, 9.105], [9.53, 10.573, 10.691], [9.384, 2.866, 5.484], [1.451, 5.028, 13.859], [0.362, 6.082, 11.712], [9.686, 9.524, 13.093], [5.701, 1.542, 8.142], [3.726, 2.944, 9.76], [2.436, 8.507, 9.614], [9.777, 0.232, 5.754], [2.658, 7.724, 10.98], [1.121, 2.605, 8.531], [8.875, 0.079, 12.167], [4.651, 5.591, 5.214], [5.046, 5.304, 8.369], [5.757, 1.38, 6.53], [10.16, 9.492, 9.663], [10.267, 6.33, 7.57], [8.858, 1.558, 12.863], [6.161, 8.542, 7.872], [0.676, 4.146, 8.374], [7.967, 9.757, 15.08], [8.3, 8.687, 6.202], [2.06, 7.514, 8.355], [2.782, 2.344, 6.138], [5.386, 1.822, 13.509], [6.246, 7.569, 5.429], [6.214, 5.723, 7.337], [9.862, 7.975, 10.156], [1.278, 9.662, 9.614], [9.566, 6.57, 10.869], [2.756, 3.814, 5.451], [6.211, 10.37, 6.055], [5.666, 1.752, 10.801], [10.495, 1.789, 7.69], [9.468, 9.701, 8.208], [2.093, 6.323, 6.045], [4.251, 1.66, 5.916], [6.121, 8.557, 10.42], [1.296, 2.207, 10.085], [6.086, 7.891, 12.913], [6.706, 8.83, 6.375], [8.045, 3.649, 6.071], [2.608, 2.74, 10.885], [8.7, 4.959, 13.556], [3.29, 5.213, 6.033], [4.775, 10.106, 12.139], [2.294, 4.27, 11.452], [4.777, 6.615, 9.298], [2.685, 5.434, 14.882], [5.756, 4.048, 9.144], [5.997, 5.102, 13.129], [8.262, 6.782, 11.804], [1.117, 7.121, 7.084], [4.816, 1.261, 12.16], [1.428, 1.684, 5.49], [7.371, 4.934, 5.242], [9.78, 4.975, 8.336], [0.973, 4.728, 12.364], [6.162, 5.963, 5.732], [6.855, 2.518, 6.094], [9.676, 9.382, 6.638], [8.59, 4.231, 7.511], [10.389, 1.69, 6.058], [5.226, 8.233, 9.14], [3.717, 4.89, 7.563], [0.492, 8.458, 6.392], [9.541, 9.463, 14.724], [9.228, 5.404, 9.786], [5.256, 2.507, 9.422], [6.077, 9.168, 11.903], [3.972, 8.42, 22.436], [4.073, 3.62, 16.973], [2.191, 2.544, 16.721], [1.98, 5.234, 16.451], [2.224, 2.02, 22.006], [2.224, 7.269, 22.003], [0.411, 3.541, 17.067], [7.475, 5.979, 22.372], [3.996, 2.182, 18.521], [3.973, 4.605, 20.905], [5.724, 7.268, 22.004], [2.435, -0.158, 16.725], [0.496, 2.141, 18.577], [5.809, 4.896, 16.845], [7.517, 4.849, 18.768], [0.477, 9.855, 20.905], [9.247, 4.977, 16.711], [7.72, 3.0, 14.925], [0.471, 3.17, 22.429], [5.722, 8.735, 20.616], [2.262, 1.104, 18.334], [5.696, 1.034, 18.304], [5.775, 6.308, 18.229], [0.665, 9.072, 16.926], [7.47, 3.543, 17.051], [7.667, 7.352, 18.083], [0.474, 5.981, 22.372], [3.975, 0.73, 22.378], [2.224, 3.484, 20.614], [7.292, 9.032, 16.879], [3.992, 8.876, 17.207], [9.226, 8.739, 20.612], [2.226, 0.757, 20.424], [9.227, 6.01, 20.418], [9.224, 2.018, 21.999], [0.474, 8.422, 22.43], [9.229, 0.951, 18.362], [7.471, 3.168, 22.425], [5.72, 0.756, 20.418], [7.475, 0.729, 22.369], [9.238, 6.154, 18.351], [2.187, 6.341, 18.243], [5.724, 6.007, 20.42], [9.196, 9.742, 17.343], [5.722, 2.018, 21.999], [9.223, 3.487, 20.611], [9.229, 0.759, 20.416], [0.473, 4.604, 20.904], [2.226, 6.006, 20.42], [7.474, 9.852, 20.903], [0.678, -0.359, 18.742], [3.974, 3.171, 22.432], [2.307, 7.831, 16.842], [7.473, 4.604, 20.904], [3.974, 9.853, 20.909], [0.54, 4.844, 18.712], [5.718, 2.41, 16.651], [5.624, -0.228, 16.67], [3.836, 4.888, 18.582], [4.0, -0.376, 18.798], [2.226, 8.733, 20.612], [9.225, 7.271, 22.0], [7.24, -0.415, 18.729], [3.973, 5.979, 22.376], [0.474, 0.729, 22.376], [5.721, 3.485, 20.609], [3.985, 7.387, 18.623], [7.474, 8.42, 22.429], [7.419, 2.123, 18.545], [3.752, 4.194, 15.019], [5.62, 7.75, 16.77], [10.806, 7.384, 18.212], [5.232, 3.602, 13.999], [3.255, 6.821, 14.41], [7.157, 6.373, 13.289], [9.139, 3.18, 13.78], [3.14, 6.0, 10.622], [9.427, 6.232, 15.173], [-0.066, 3.517, 12.31], [10.02, 8.044, 15.411], [9.219, 2.392, 16.95], [6.285, 1.162, 15.006], [10.706, -0.065, 15.333], [7.346, 10.116, 12.086], [7.529, 6.762, 14.947], [3.222, 1.732, 11.977], [2.951, 7.79, 12.869], [1.707, 1.054, 15.367], [10.462, 3.092, 14.927]]}, "run_times": ["melt and quench of 2 cells with the learned potential PET-MAD, 64 runs (161 atoms): 2,930 to 5,419 s each on 4 vCPUs (AMD EPYC, Intel Xeon).", "r²SCAN relaxation, 127 runs (161 atoms): 95 to 744 s each on 16 vCPUs (AMD EPYC, Intel Xeon).", "HSE06 single point, 4 runs (161 atoms): 447 to 603 s each on 16 vCPUs (AMD EPYC, Intel Xeon)."]}